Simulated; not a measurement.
{"subject": "GaAs with Te on 3.7% of the As sites (8.1×10²⁰ cm⁻³)", "series": ["Dopants on 3.7% of the As sites of GaAs (8.1×10²⁰ cm⁻³)", "Te on As in GaAs"], "host": {"name": "GaAs", "space_group": "F-43m", "conventional_vectors_ang": {"a": [5.668, 0.0, 0.0], "b": [0.0, 5.668, 0.0], "c": [0.0, 0.0, 5.668]}, "about": "Its lattice was relaxed beforehand in our DFT code, with r²SCAN.", "conduction_edge_at": "Γ", "valence_edge_at": "Γ"}, "cell": {"about": "One neutral dopant in a periodic cell with the undoped lattice, so the dopants form an ordered array, all of them substitutional, with no pairs, clusters or compensating defects. It doesn't show whether so much can be dissolved, or how much of it would be active in a real sample. In particular, one neutral dopant can't form a negative DX centre by taking another's electron.", "formula": "Ga27As26Te", "nearest_dopants_apart_ang": 12.0, "vectors_ang": [[0.0, 8.502, 8.502], [8.502, 0.0, 8.502], [8.502, 8.502, 0.0]]}, "structure": {"method": "r²SCAN in VASP 6.6.1 (our patched build), on a k-mesh of 3×3×3, through Γ, with our own optimiser. PBEsol first relaxed 6 starts with no symmetry in a cell of 64 atoms: the dopant on its site, with its neighbours moved out or in, with a bond broken in either of two ways, and shaken. r²SCAN then relaxed the lowest few there, each with the symmetry that it nearly had, and the best once more with no symmetry and a bond stretched. The lowest, and up to three others that might be lower at this concentration, were then relaxed in this cell. A form with less symmetry is taken only if it's lower by about 0.03 eV. In r²SCAN, a dopant whose valence differs from the replaced atom's began with a moment, and unless one is given lost it, or was lower without it. A hybrid's own relaxation, which wasn't run, might trap a carrier that this leaves free.", "site": "As site, beside 4 Ga", "point_group": "-43m", "keeps_the_site's_symmetry": true, "dopant's_move_ang": 0.0, "bonds_ang": ["Ga 2.669", "Ga 2.669", "Ga 2.669", "Ga 2.669"], "the_replaced_atom's_bonds_ang": ["Ga 2.454", "Ga 2.454", "Ga 2.454", "Ga 2.454"], "atoms_near_the_dopant_ang": ["Te 0.000 0.000 0.000", "Ga 1.541 1.541 -1.541", "Ga -1.541 -1.541 -1.541", "Ga 1.541 -1.541 1.541", "Ga -1.541 1.541 1.541", "As 2.855 2.855 0.018", "As -2.855 -2.855 0.018", "As 2.855 0.018 2.855", "As -0.018 -2.855 2.855", "As -2.855 0.018 -2.855", "As -0.018 2.855 -2.855", "As 0.018 2.855 2.855", "As -2.855 -0.018 2.855", "As -2.855 2.855 -0.018", "As 0.018 -2.855 -2.855", "As 2.855 -0.018 -2.855", "As 2.855 -2.855 -0.018"]}, "lattice_strain": {"method": "r²SCAN in VASP 6.6.1 (our patched build): the doped cell's stress, less the undoped cell's and corrected for the plane waves' cutoff and the forces left on its atoms, over the host's stiffness. This is the strain that would free the cell, to first order, averaged over the dopant's orientations. It includes the free carriers' own effect. The bands below are at the undoped lattice, and the gap's further change is the undoped host's under this strain, in r²SCAN.", "known_error": "Against measured lattices, for 17 dopants in Si, Ge, diamond, GaAs, GaSb and two oxides, the median error in the strain over the dopants' density was 0.25 Å³, or 9%, with every sign right, which passed our check. In those oxides, Nb's in SrTiO₃ was 1% too large, and Sn's in In₂O₃ 37% too small. It has no layered host. ", "mean_linear_strain_percent": 0.57, "linear_strain_over_the_dopants'_density_ang3": 7.0, "gap's_further_change_eV": -0.137}, "bands": {"method": "Each method is a self-consistent run in VASP 6.6.1 (our patched build) on the structure above, with a Gaussian smearing of 0.08 eV and no spin–orbit coupling. Our own script unfolds its orbitals by projecting them on the host's Bloch states. A doped cell's band edge is where most of the weight of the host's edge state has gone, so the dopant's own states may lie in the gap beyond it. Where the dopant splits degenerate states, an edge or valley is the mean of those that fold onto one k-point of the cell. Changes are from the same cell with no dopant, and an edge's own shift is against the mean potential at the cores of the host's atoms beyond the dopant's neighbours. A share on an atom is that of the weight within all the atoms' spheres. Carriers count as free where over half of their orbital (or 35%, if that gives a whole number of them) lies on the host's few states nearest the edge, or nearly all on its nearest dozen, and the edge itself holds some. Two filled orbitals that share one such state evenly count as one. The plane waves reach 430 eV, with the PAW files As_GW, Ga_d_GW and Te_GW. The undoped host's Fermi surface for that many carriers comes from fine k-meshes of its primitive cell, in the same method, at 0 K, and gives the rigid bands' values. The unfolded band's shift and slope at 4 pairs of k-points then give the values with the dopant, and those with the same carriers in a uniform background in its place. Those points lie away from the array's Bragg planes, on HSE06's surface for the nearest of 0.5, 1, 2 or 3 carriers in the cell. An ordered array also slows an orbital just by mixing in the host's states that it folds nearby, as a random alloy wouldn't. So the slope is divided by that which the same mixture of up to 14 of the nearest would have in the rigid bands. The Fermi level and the edges keep the array's repulsion between those states, except among nearly level ones, whose mean is taken. The optical mass is ne²/ε₀ωp², with ωp unscreened, so a measured plasma edge lies lower by about √ε∞. It has no enhancement by phonons. None of these functionals has the carriers' dynamical screening, which narrows a real doped crystal's gap, and only the hybrid has part of their exchange. The absorption edge is the lowest vertical transition that the carriers don't block, whether or not it's allowed, with no excitons or band tails. The band that holds no carriers is taken to shift as its edge does. The array folds host states near the conduction edge onto each other, and the dopant's self-consistent potential mixes them. The scattering potential is the root-mean-square matrix element between those that first become nearly level, about 0.49 eV from the edge and 0.64 Å⁻¹ apart, times the cell's volume. Where a second band is nearly level at the same wavevector, the mean includes the element with it too, which may be zero by symmetry. In the Born approximation the rate of scattering between them goes as its square. It isn't a mobility, and says nothing of scattering between other states. It's left out where the dopant mixes them strongly with further levels.", "known_error": "The masses missed our check against measured plasma energies: for 10 pairs of host and dopant, HSE06's median error was 32%, and the meta-GGAs' 19 to 34%. In HSE06, Mo in In₂O₃ got no mass, and counts as a miss. P in Ge was within 1%, Sn in In₂O₃ about 10% too light, C in GaAs 45% too heavy, and Nb in SrTiO₃ 65% too light. Two labs' masses for Al in ZnO themselves differ by a factor of 1.8. The rise of the absorption edge, or of the Fermi level over the valence edge, missed our check: for 10 donors in oxides and GaN, HSE06's was always above the measured one, by a median of 0.24 eV, or 82%, and the meta-GGAs' by 0.23 to 0.29 eV. It had the right order in 39 of the 41 pairs of one lab's samples that differ by over 0.05 eV. The gap's narrowing by carriers missed our check: for Si in β-Ga₂O₃ and Zn in GaAs, HSE06 gave only about 12% of that inferred from measurements, and the meta-GGAs about 5%. In our tests on F in ZnO and Al in Si, a cutoff of 620 eV with finer grids moved the meta-GGAs' change of gap, Fermi level and mass by at most 1%. For Al in 54 atoms of Si, a finer k-mesh moved HSE06's by 3%, 1% and under 1%. The array's shape matters. For 147 dopants in two shapes of cell, scaled to one concentration, r²SCAN's change of gap differed by a median of 0.012 eV (28% of it), and for one in ten by over 0.04 eV, or more than its own size. Between two shapes of cell, for 120 donors and acceptors in r²SCAN, the dopant's effect on the Fermi level differed by a median of 0.006 eV (2% of its depth), and for one in ten by over 0.04 eV (9%). Its effect on the mass differed by under 4% of the mass for nine in ten. ", "HSE06, a screened hybrid": {"k_mesh": "2×2×2, through Γ", "spin": "It was run without spin.", "outcome": "Each dopant gives 1 free electron to the host's conduction band, or 8.1×10²⁰ cm⁻³.", "undoped_gap_eV": 1.318, "gap_change_eV": 0.0, "conduction_edge": {"shift_eV": -0.068, "weight_kept_percent": 98, "on_the_dopant_percent": 0.9}, "valence_edge": {"shift_eV": -0.068, "weight_kept_percent": 99, "on_the_dopant_percent": 3.2}, "next_valleys": [{"band": "conduction", "at": "L", "from_the_edge_when_undoped_eV": 0.405, "change_eV": -0.015}], "free_electrons": {"with_the_dopant": {"fermi_level_above_the_conduction_edge_eV": 0.748, "fermi_level_above_the_valence_edge_eV": 2.066, "absorption_edge's_rise_eV": 0.788, "optical_mass_in_electron_masses": 0.202, "unscreened_plasma_energy_eV": 2.36}, "undoped_in_a_uniform_background": {"gap_change_eV": -0.04, "fermi_level_above_the_conduction_edge_eV": 0.777, "absorption_edge's_rise_eV": 0.777, "optical_mass_in_electron_masses": 0.201, "unscreened_plasma_energy_eV": 2.36}, "undoped_with_rigid_bands": {"fermi_level_above_the_conduction_edge_eV": 0.765, "absorption_edge's_rise_eV": 0.805, "optical_mass_in_electron_masses": 0.203, "unscreened_plasma_energy_eV": 2.35, "states_at_the_fermi_level_per_eV_cm3": 5.6e+21}}, "band_at_the_fermi_surface": {"slope_over_the_undoped_band's": 1.01, "at_each_pair_of_k_points": [1.0, 1.01, 1.01, 1.01], "with_only_the_seven_nearest_put_down_to_the_array": 1.0, "with_the_array's_own_slowing": 0.99, "weight_kept_percent": 98, "on_the_dopant_percent": 2.7, "mostly_in_its_shell": "s", "on_the_replaced_atom_when_undoped_percent": 1.4}, "scattering_potential_for_electrons_eV_ang3": 21.0}, "r²SCAN, a meta-GGA": {"k_mesh": "6×6×6, through Γ", "spin": "It was run without spin.", "outcome": "Each dopant gives 1 free electron to the host's conduction band, or 8.1×10²⁰ cm⁻³.", "gap_change_eV": 0.034, "conduction_edge": {"shift_eV": -0.027, "weight_kept_percent": 98, "on_the_dopant_percent": 0.9}, "valence_edge": {"shift_eV": -0.062, "weight_kept_percent": 99, "on_the_dopant_percent": 3.2}, "next_valleys": [{"band": "conduction", "at": "L", "from_the_edge_when_undoped_eV": 0.41, "change_eV": -0.025}], "free_electrons": {"with_the_dopant": {"fermi_level_above_the_conduction_edge_eV": 0.746, "fermi_level_above_the_valence_edge_eV": 1.706, "absorption_edge's_rise_eV": 0.82, "optical_mass_in_electron_masses": 0.204, "unscreened_plasma_energy_eV": 2.35}, "undoped_in_a_uniform_background": {"gap_change_eV": -0.005, "fermi_level_above_the_conduction_edge_eV": 0.776, "absorption_edge's_rise_eV": 0.81, "optical_mass_in_electron_masses": 0.203, "unscreened_plasma_energy_eV": 2.35}, "undoped_with_rigid_bands": {"fermi_level_above_the_conduction_edge_eV": 0.783, "absorption_edge's_rise_eV": 0.822, "optical_mass_in_electron_masses": 0.203, "unscreened_plasma_energy_eV": 2.35, "states_at_the_fermi_level_per_eV_cm3": 3.8e+21}, "rigid_bands'_change_with_spin_orbit_coupling": {"fermi_level's_depth_eV": -0.001, "optical_mass_percent": 0}}, "band_at_the_fermi_surface": {"slope_over_the_undoped_band's": 1.0, "at_each_pair_of_k_points": [1.0, 1.0, 1.0, 1.0], "with_only_the_seven_nearest_put_down_to_the_array": 1.0, "with_the_array's_own_slowing": 0.98, "weight_kept_percent": 98, "on_the_dopant_percent": 2.7, "mostly_in_its_shell": "p", "on_the_replaced_atom_when_undoped_percent": 1.4}, "scattering_potential_for_electrons_eV_ang3": 20.0}, "TASK, a meta-GGA made for band gaps": {"k_mesh": "6×6×6, through Γ", "spin": "It was run without spin.", "outcome": "Each dopant gives 1 free electron to the host's conduction band, or 8.1×10²⁰ cm⁻³.", "gap_change_eV": 0.026, "conduction_edge": {"shift_eV": -0.039, "weight_kept_percent": 97, "on_the_dopant_percent": 0.8}, "valence_edge": {"shift_eV": -0.064, "weight_kept_percent": 99, "on_the_dopant_percent": 3.1}, "next_valleys": [{"band": "conduction", "at": "L", "from_the_edge_when_undoped_eV": 0.337, "change_eV": -0.026}], "free_electrons": {"with_the_dopant": {"fermi_level_above_the_conduction_edge_eV": 0.655, "fermi_level_above_the_valence_edge_eV": 2.224, "absorption_edge's_rise_eV": 0.727, "optical_mass_in_electron_masses": 0.213, "unscreened_plasma_energy_eV": 2.3}, "undoped_in_a_uniform_background": {"gap_change_eV": -0.015, "fermi_level_above_the_conduction_edge_eV": 0.686, "absorption_edge's_rise_eV": 0.717, "optical_mass_in_electron_masses": 0.212, "unscreened_plasma_energy_eV": 2.3}, "undoped_with_rigid_bands": {"fermi_level_above_the_conduction_edge_eV": 0.693, "absorption_edge's_rise_eV": 0.739, "optical_mass_in_electron_masses": 0.213, "unscreened_plasma_energy_eV": 2.3, "states_at_the_fermi_level_per_eV_cm3": 3.7e+21}}, "band_at_the_fermi_surface": {"slope_over_the_undoped_band's": 1.0, "at_each_pair_of_k_points": [1.01, 1.0, 1.0, 1.0], "with_only_the_seven_nearest_put_down_to_the_array": 1.0, "with_the_array's_own_slowing": 0.99, "weight_kept_percent": 97, "on_the_dopant_percent": 2.8, "mostly_in_its_shell": "p", "on_the_replaced_atom_when_undoped_percent": 1.4}, "scattering_potential_for_electrons_eV_ang3": 20.0}, "LAK, a meta-GGA made for gaps and bonding": {"k_mesh": "6×6×6, through Γ", "spin": "It was run without spin.", "outcome": "Each dopant gives 1 free electron to the host's conduction band, or 8.1×10²⁰ cm⁻³.", "gap_change_eV": 0.024, "conduction_edge": {"shift_eV": -0.035, "weight_kept_percent": 97, "on_the_dopant_percent": 0.9}, "valence_edge": {"shift_eV": -0.058, "weight_kept_percent": 99, "on_the_dopant_percent": 3.2}, "next_valleys": [{"band": "conduction", "at": "L", "from_the_edge_when_undoped_eV": 0.272, "change_eV": -0.022}], "free_electrons": {"with_the_dopant": {"fermi_level_above_the_conduction_edge_eV": 0.587, "fermi_level_above_the_valence_edge_eV": 2.023, "absorption_edge's_rise_eV": 0.646, "optical_mass_in_electron_masses": 0.216, "unscreened_plasma_energy_eV": 2.28}, "undoped_in_a_uniform_background": {"gap_change_eV": -0.008, "fermi_level_above_the_conduction_edge_eV": 0.617, "absorption_edge's_rise_eV": 0.644, "optical_mass_in_electron_masses": 0.216, "unscreened_plasma_energy_eV": 2.28}, "undoped_with_rigid_bands": {"fermi_level_above_the_conduction_edge_eV": 0.62, "absorption_edge's_rise_eV": 0.655, "optical_mass_in_electron_masses": 0.216, "unscreened_plasma_energy_eV": 2.28, "states_at_the_fermi_level_per_eV_cm3": 5.5e+21}}, "band_at_the_fermi_surface": {"slope_over_the_undoped_band's": 1.0, "at_each_pair_of_k_points": [1.0, 1.0, 1.0, 1.0], "with_only_the_seven_nearest_put_down_to_the_array": 1.0, "with_the_array's_own_slowing": 0.98, "weight_kept_percent": 98, "on_the_dopant_percent": 3.0, "mostly_in_its_shell": "d", "on_the_replaced_atom_when_undoped_percent": 1.4}, "scattering_potential_for_electrons_eV_ang3": 23.0}, "agreement": "The methods agree on the number of free carriers. At the undoped lattice the gap changes by no more than 0.01 eV in HSE06, and widens in r²SCAN, TASK and LAK. Against the rigid bands', the optical mass changes by no more than 8% in HSE06, r²SCAN, TASK and LAK."}, "run_times": ["PBEsol relaxation of a doped cell in VASP, 6 runs (64 atoms): 177 to 380 s each on 8 vCPUs (AMD EPYC, Intel Xeon).", "r²SCAN relaxation of a doped cell in VASP, 3 runs (64 atoms): 1,786 to 2,990 s each on 32 vCPUs (AMD EPYC).", "r²SCAN relaxation of a doped cell in VASP (54 atoms): 2,637 s on 16 vCPUs (Intel Xeon).", "r²SCAN bands of the doped cell in VASP (54 atoms): 1,670 s on 32 vCPUs (Intel Xeon).", "r²SCAN stress of the doped cell in VASP (54 atoms): 1,329 s on 32 vCPUs (AMD EPYC).", "r²SCAN stress of the undoped cell in VASP (54 atoms): 2,200 s on 32 vCPUs (AMD EPYC).", "r²SCAN bands of the undoped cell in VASP (54 atoms): 1,350 s on 32 vCPUs (Intel Xeon).", "r²SCAN bands of the undoped cell with carriers in a uniform background in VASP (54 atoms): 1,572 s on 32 vCPUs (AMD EPYC).", "TASK bands of the doped cell in VASP (54 atoms): 2,059 s on 32 vCPUs (AMD EPYC).", "TASK bands of the undoped cell in VASP (54 atoms): 1,395 s on 32 vCPUs (AMD EPYC).", "TASK bands of the undoped cell with carriers in a uniform background in VASP (54 atoms): 851 s on 32 vCPUs (AMD EPYC).", "LAK bands of the doped cell in VASP (54 atoms): 935 s on 32 vCPUs (AMD EPYC).", "LAK bands of the undoped cell in VASP (54 atoms): 799 s on 32 vCPUs (Intel Xeon).", "LAK bands of the undoped cell with carriers in a uniform background in VASP (54 atoms): 1,354 s on 32 vCPUs (AMD EPYC).", "HSE06 bands of the doped cell in VASP (54 atoms): 7,177 s on 32 vCPUs (AMD EPYC).", "HSE06 bands of the undoped cell in VASP (54 atoms): 4,885 s on 32 vCPUs (AMD EPYC).", "HSE06 bands of the undoped cell with carriers in a uniform background in VASP (54 atoms): 6,140 s on 32 vCPUs (AMD EPYC)."]}